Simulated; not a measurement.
{"formula": "CsRbZrF6", "space_group": "P-31c", "property": "refractive index and optical absorption", "method": {"name": "r²SCAN by independent particles, moved to HSE06's gap, without excitons, local fields, phonons or spin–orbit coupling", "program": "dft", "known_error": "In our tests on 54 crystals with direct gaps over 1.2 eV, it missed the refractive index measured below the gap by 3% on average, while Abbe numbers were about a quarter too high, and absorption near the edge was often only half the measured."}, "notes": ["The onsets rest on HSE06's gap, which is too narrow in such halides, and leave out excitons, which lower a real edge and so take back part of that error. In our tests on five, that gap lay from 1.5 eV under the measured edge of absorption to 0.3 above it.", "The remaining notes are on the crystal's structure and ground state.", "The gap of a halide in r²SCAN is typically 25 to 35% too narrow, by our tests."], "structure": {"cell": {"a": 6.77, "c": 10.513}, "sites": [["Cs", "2b", 0, 0, 0], ["Rb", "2c", "1/3", "2/3", 0.25], ["Zr", "2d", "2/3", "1/3", 0.25], ["F", "12i", 0.0837, 0.4211, 0.6431]], "relaxed_in": "r²SCAN", "starting_structure": "a calculated one from the Alexandria database"}, "values": {"refractive_index_at_long_wavelengths": 1.41, "electronic_permittivity": 1.99, "refractive_index_at_589_nm": 1.42, "refractive_index_at_589_nm_by_polarisation": {"across c": 1.42, "along c": 1.41}, "birefringence_at_long_wavelengths": 0.013, "birefringence_at_589_nm": 0.013, "abbe_number": 80, "onset_of_direct_absorption_at_1_per_μm_eV": 9.11, "onset_above_band_gap_eV": 0.32, "onset_of_direct_absorption_at_10_per_μm_eV": 9.43, "direct_absorption_at_589_nm_per_μm": 0, "efficiency_of_an_ideal_solar_cell_0.5_μm_thick_by_direct_absorption_percent": 0.0}, "ground_state": {"method": "r²SCAN", "program": "dft", "energy_above_hull_meV_per_atom": 43, "magnetic_order": "none"}, "notes_on_the_results": {"notes": ["Every transition is moved up by 1.26 eV, which makes the least direct gap 8.79 eV, as in HSE06. That is also its band gap.", "The transition across r²SCAN's least direct gap, at Γ, is weak: its Kane energy 2|p|²/m is 0.01 eV, as a mean over polarisations (0.00 across c and 0.04 along c). The first transition at that point whose mean Kane energy is 1 eV or more lies 0.28 eV higher.", "Direct absorption that is under 1 per μm, but can still matter in a thick piece, begins at the least direct gap of 8.79 eV.", "Up to 16 eV, the mean ε₂, smoothed by 0.1 eV, has peaks of 4.7 at 9.6 eV, 2.1 at 13.8 eV and 2.4 at 15.3 eV."]}, "run_times": {"this_property": ["HSE06 single point with band energies (18 atoms, 18 k-points, bands at 2 k-points): 27 s on 16 vCPUs (Intel Xeon).", "r²SCAN single point with independent-particle optics (18 atoms, 48 k-points, 179 bands, k·p interpolation between the k-points): 2.6 min on 4 vCPUs (Intel Xeon).", "r²SCAN single point with independent-particle optics (18 atoms, 48 k-points, 1 k-point for the optics, 70 empty bands): 34 s on 4 vCPUs (Intel Xeon).", "Together these used 20 vCPU-minutes."]}}